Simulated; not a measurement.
{"formula": "SrFe6Ge6", "space_group": "P6/mmm", "property": "altermagnetism and spin splitting", "method": {"name": "r²SCAN", "program": "dft", "known_error": "Its classing of a given order agreed with a second analysis for all 137 antiferromagnets in our tests, so it is as sure as the calculated order and structure."}, "notes": ["The remaining notes are on the crystal's structure and ground state.", "r²SCAN puts the magnetic metals Cr, Fe and Co too low in energy beside many of their compounds, so one that has been made can seem unstable, most of all where that element is among its competing phases.", "r²SCAN can give a metal moments that are too large, or that the real one lacks, and can choose the wrong order."], "values": {"is_altermagnet": false, "largest_spin_moment_within_a_sphere_μB": 2.61, "best_other_order_less_best_altermagnet_meV_per_magnetic_atom": -293}, "structure": {"cell": {"a": 5.181, "c": 8.24}, "sites": [["Sr", "1a", 0, 0, 0], ["Fe", "6i", 0.5, 0, 0.253], ["Ge", "2c", "1/3", "2/3", 0], ["Ge", "2d", "1/3", "2/3", 0.5], ["Ge", "2e", 0, 0, 0.3501]], "relaxed_in": "r²SCAN", "starting_structure": "a guess, made by putting other elements into another crystal's structure, and relaxing or resizing it with learned potentials"}, "ground_state": {"method": "r²SCAN", "program": "dft", "energy_above_hull_meV_per_atom": 102, "magnetic_order": "antiferromagnetic"}, "notes_on_the_results": {"notes": ["In the calculated order, spins are parallel out to 2.59 Å, and opposed in all of the Fe–Fe pairs at 4.07 Å and in all at 4.17 Å. The real crystal's pattern can be another.", "It isn't an altermagnet, since an inversion takes one spin's atoms to the other's, which makes the two spins' bands the same at every k-point. Of the orders that were searched, the best altermagnet lies 293 meV per Fe higher. That compares the best order of each sort on the structure and k-points of the search's rougher runs, and so leaves out what each gains by relaxing."]}}